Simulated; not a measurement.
{"step": "Ni(cyclo[C(CHCH3)CHCHCHCH])(EtCp)* → Ni(EtCp)* + cyclo[C(CHCH3)CHCHCHCH]*", "abbreviations": {"EtCp": "ethylcyclopentadienyl, C7H9"}, "face": "NiSi(010)", "about": "Part of a network of reactions for the thermal atomic layer deposition of NiSi on itself. The slab was cut from the crystal at rev-vdW-DF2's lattice (a = 5.156, b = 3.364, c = 5.600 Å), and is 6.7 Å thick, with its lowest 40% of atoms held and Ni and Si outermost. In rev-vdW-DF2 its surface energy is 16% above that of the lowest face that was tried, (111), at chemical potentials midway between those of the film's equilibria with its two neighbouring solids. In rev-vdW-DF2's tests of this slab with Cl, CO and an adatom, a finer k-mesh than the energies' moved an energy of adsorption by up to 0.01 eV (0.9%), a wider cell (where the site was the same) by 0.05 eV (3.9%), and more held layers by 0.03 eV (2.3%), where the percentages are of those energies' mean size. Large adsorbates in the wide cell also shift the top atoms sideways, by up to 0.5 Å, which those tests don't cover. ", "method": "Plane-wave PAW DFT in our DFT code. rev-vdW-DF2 made the structures and vibrations, from starts that learned potentials proposed, and r²SCAN+rVV10, optB88-vdW and RPBE are single points on those structures. optB88-vdW is close kin to rev-vdW-DF2, so their agreement shows little, and RPBE has no dispersion, so it binds large fragments too weakly. A star marks what is adsorbed. Each fragment is alone in its cell on a clean face, where a film that grows is crowded and rough. Energies are electronic, with no zero-point energy unless they say so. The slab is Ni60Si60, with its lowest 48 atoms held, in a cell of 1.73 nm² by 25 Å, with a dipole correction. Its k-mesh is 2×2 shifted for structures and 3×3 shifted for energies, which are extrapolated from a Gaussian smearing of 0.2 eV. Each energy had a search for lower electronic states. rev-vdW-DF2's also tested for a magnet, and the other methods have spin only where it found one. Wavenumbers are with the slab held still, so by the reduced mass the stretch of a bond to one of its atoms is too low, by up to about half where that atom is much the lighter. Reactants and products are each at their lowest found, and apart, from runs that aren't among those timed here. Atoms count as bonded within 1.22 times the sum of their covalent radii plus 0.1 Å, and hollows of different stacking aren't told apart.", "search": "The learned potential PET-MAD began 32 scans, and refined the lowest, which it also tried at 24 other places. Another learned potential climbed from 32 copies of the lowest tops. DFT tried 2 of the lowest paths, and a lower one may exist. Moves between sites and conformers are taken to be faster than the step. One calculator jumped between all these structures, which is the likely cause of any warning on its trajectory's energy.", "known_errors": ["Against 15 barriers of small molecules on Ru, Rh, Ir and NiAl, derived from measurements (three are those of functionals that match molecular beams, one of them RPBE), the mean absolute error was 0.41 eV (46% of the mean size) in rev-vdW-DF2, 0.50 (55%) in r²SCAN+rVV10, 0.35 (39%) in optB88-vdW and 0.16 (18%) in RPBE. On average rev-vdW-DF2 put the 7 from the gas 0.56 eV (77%) too low, the 5 splittings on the surface 0.29 eV (31%) too low and the 3 recombinations 0.28 eV (22%) too high. In rev-vdW-DF2, 29 differences between them of over 0.2 eV (0.87 on average) were 58% off, and 86% had the right sign. So rev-vdW-DF2 missed our pass mark (0.2 eV and 25%, with differences under 50% off and 85% right in sign). RPBE met it. Trends between faces are barely tested. No measured case had a halogen, a precursor or a large ligand, or was on Mo or a silicide.", "In all 26 whole reactions that were checked against tabulated enthalpies (of metal halides, carbonyls and RuO₄), all four methods put the way from the gaseous precursor to the film too far uphill, by a mean 1.6 to 1.9 eV a molecule (47% to 57% of the mean size). Their spread doesn't show this error, and how it's shared among the steps is unknown.", "A random 162 steps were searched again on PET-MAD alone, about three times as hard and from another seed. In rev-vdW-DF2 its top was over 0.1 eV lower (about 14% of a typical barrier) in 24, and that much higher in 11. Only 10 of the lower ones were converged saddles that lead to the products, and those were at most 0.5 eV lower.", "As a test of the program alone, VASP made r²SCAN+rVV10 single points on the same structures for 1099 steps of smaller fragments without spin. Its barriers differed from our DFT code's by a mean 0.004 eV (0.6% of their mean size), and by at most 0.03."], "outcome": "The top is a saddle that was converged on DFT's forces, with a negative curvature along its mode. DFT relaxations from its two sides gave the structures before and after it. Those could stop at 0.05 eV/Å, so either may be a shelf and no true minimum.", "top_above_the_reactants_eV": {"rev-vdW-DF2": 0.33, "r²SCAN+rVV10": 0.58, "optB88-vdW": 0.38}, "reaction_energy_eV": {"rev-vdW-DF2": -1.64, "r²SCAN+rVV10": -1.77, "optB88-vdW": -1.47, "RPBE": -1.75, "range": "0.30 eV, 18% of their mean size (0.30 eV without RPBE)", "signs": "agree"}, "rates": {"about": "By transition-state theory, at kT/h over the highest in free energy of the top and the two sides, with no tunnelling, diffusion or count of equivalent paths. Where two fragments meet, a constant is per site, and is to be multiplied by both coverages. The adsorbate's atoms vibrate harmonically on a rigid slab, with imaginary modes and those under 50 cm⁻¹ raised to that, which understates the entropy of what is loosely bound.", "°C": [200, 300, 400], "forward": {"rev-vdW-DF2_zero_point_change_to_the_top_eV": -0.03, "rev-vdW-DF2_prefactor_over_the_top_at_300_°C_per_s": "5.8e+13", "log10_rate_constant_per_s": {"rev-vdW-DF2": [10.4, 11.1, 11.6], "r²SCAN+rVV10": [7.8, 8.9, 9.7], "optB88-vdW": [9.8, 10.6, 11.2], "RPBE": [13.0, 13.1, 13.1], "range": [5.2, 4.2, 3.4], "range_without_RPBE": [2.6, 2.2, 1.9]}}, "backward": {"rev-vdW-DF2_zero_point_change_to_the_top_eV": -0.07, "rev-vdW-DF2_prefactor_over_the_top_at_300_°C_per_s": "8.0e+13", "log10_rate_constant_per_s": {"rev-vdW-DF2": [-6.3, -2.7, -0.2], "r²SCAN+rVV10": [-10.4, -6.1, -3.0], "optB88-vdW": [-5.2, -1.8, 0.6], "RPBE": [-5.0, -1.8, 0.5], "range": [5.4, 4.3, 3.6], "range_without_RPBE": [5.2, 4.3, 3.6]}}}, "in_rev-vdW-DF2": {"apart": {"Ni(cyclo[C(CHCH3)CHCHCHCH])(EtCp)*": "Ni to 2 Ni and 1 Si; C to 1 Si (×5); C to 1 Ni", "Ni(EtCp)*": "Ni to 3 Ni and 3 Si; C to 1 Ni (×2); C to 1 Si", "cyclo[C(CHCH3)CHCHCHCH]*": "C to 1 Si (×3); C to 1 Ni (×2)"}, "along_the_path": {"before": {"eV_against_the_top_on_the_structures_mesh": -0.06, "parting_Ni1–C27_Å": 2.18, "bonded": "Ni to 2 Ni and 2 Si; C to 1 Si (×2); C to 1 Ni (×3)"}, "top": {"eV_against_the_top_on_the_structures_mesh": 0.0, "parting_Ni1–C27_Å": 2.65, "bonded": "Ni to 2 Ni and 2 Si; C to 1 Si (×2); C to 1 Ni (×3)"}, "after": {"eV_against_the_top_on_the_structures_mesh": -0.56, "parting_Ni1–C27_Å": 3.17, "bonded": "Ni to 3 Ni and 3 Si; C to 1 Si (×3); C to 1 Ni (×3)"}}, "at_the_top": {"bonds_to_the_slab_Å": {"Ni1–Si(s)": [2.23, 2.31], "Ni1–Ni(s)": [2.52, 2.55], "C10–Si(s)": [1.96], "C12–Ni(s)": [2.04], "C14–Ni(s)": [2.23], "C22–Si(s)": [1.94], "C31–Ni(s)": [2.16]}, "own_bonds_Å": {"C2–C6": 1.52, "Ni1–C9": 2.17, "C6–C9": 1.51, "C9–C10": 1.51, "C10–C12": 1.52, "C12–C14": 1.45, "Ni1–C16": 2.05, "C9–C16": 1.43, "C14–C16": 1.44, "C18–C22": 1.53, "C22–C24": 1.48, "C24–C25": 1.4, "C25–C27": 1.44, "C27–C29": 1.41, "C24–C31": 1.46, "C29–C31": 1.43}, "bader_charge_e": -1.64, "bader_charges_e": {"Ni1": 0.01, "C2": 0.02, "C6": 0.07, "C9": -0.1, "C10": -0.56, "C12": -0.14, "C14": -0.12, "C16": -0.12, "C18": 0.03, "C22": -0.56, "C24": -0.06, "C25": -0.1, "C27": -0.09, "C29": -0.07, "C31": -0.16}, "work_function_eV": {"clean": 5.02, "with_it": 4.17}, "d_band_centre_of_the_bonded_atoms_when_clean_eV": -1.9, "largest_move_of_a_slab_atom_Å": 0.67, "wavenumbers_cm-1": "60i 56 70 76 84 106 114 132 137 152 196 202 206 216 220 226 232 256 290 293 314 395 413 426 522 535 573 583 627 634 643 652 694 695 716 747 762 791 799 824 840 855 880 912 938 942 963 966 984 1006 1027 1029 1034 1040 1043 1068 1082 1126 1180 1199 1209 1216 1237 1258 1276 1315 1320 1324 1336 1343 1355 1383 1388 1403 1421 1424 1426 1431 1450 2789 2872 2909 2926 2957 2957 2974 2982 2985 3007 3012 3060 3068 3085 3098 3115 3252", "structure_Å": "Ni1 0.00 0.00 1.03; C2 -3.50 -0.79 2.78; H3 -4.28 -0.56 3.52; H4 -3.59 -0.04 1.97; H5 -3.73 -1.77 2.33; C6 -2.11 -0.75 3.40; H7 -1.93 0.26 3.82; H8 -2.12 -1.42 4.28; C9 -0.97 -1.22 2.53; C10 -1.10 -2.60 1.93; H11 -1.81 -3.24 2.47; C12 0.31 -3.16 1.87; H13 0.49 -4.18 2.23; C14 1.20 -2.09 2.27; H15 2.23 -2.27 2.60; C16 0.41 -0.99 2.77; H17 0.84 -0.24 3.43; C18 2.67 5.90 2.62; H19 1.78 6.55 2.55; H20 2.89 5.73 3.69; H21 3.51 6.46 2.18; C22 2.45 4.58 1.90; H23 3.36 3.95 1.92; C24 1.26 3.79 2.29; C25 1.19 2.41 2.54; H26 2.04 1.77 2.77; C27 -0.20 2.06 2.68; H28 -0.59 1.18 3.15; C29 -0.98 3.22 2.49; H30 -2.05 3.30 2.65; C31 -0.10 4.31 2.20; H32 -0.35 5.35 2.38; Ni(s) 0.06 0.64 -1.44; Si(s) -1.76 0.98 0.07; Si(s) 1.87 0.97 0.09; Ni(s) 1.96 -1.41 0.29; Si(s) -1.52 -2.77 0.02; Ni(s) 0.79 -3.68 -0.05; Si(s) 1.80 4.74 0.08; Ni(s) -0.50 4.51 0.09"}}, "notes": ["Whatever has over nine atoms other than H is in a wider cell than the rest. Each energy is taken against its own cell's clean slab.", "In RPBE the top lies below the reactants or the products, so the barrier is only the rise to the higher of those."], "doubts": ["Some of these results are doubtful; see the notes after them."], "notes_on_the_results": {"doubts": ["Ni(cyclo[C(CHCH3)CHCHCHCH])(EtCp)* has a ring that lies on the slab, and holds its Ni by only one carbon, so it's well on the way to splitting.", "The top moves distant atoms of the slab by up to 0.47 Å, so its energy may include a change of the face itself."]}, "run_times": ["a search for a fragment's poses with the learned potential PET-MAD (152 atoms): 1,912 s on 16 vCPUs (AMD EPYC).", "a search for a step's saddles with the learned potential PET-MAD (152 atoms): 1,911 s on 16 vCPUs (Intel Xeon).", "rev-vdW-DF2 search for a saddle and its ends in our DFT code, with the learned potential PET-MAD choosing the steps (152 atoms): 2,381 s on 16 vCPUs (Intel Xeon).", "rev-vdW-DF2 relaxation of a slab in our DFT code (120 atoms): 128 s on 16 vCPUs (Intel Xeon).", "rev-vdW-DF2 single point on a slab in our DFT code, with a search for lower electronic states, 3 runs (120 to 152 atoms): 95 to 746 s each on 16 vCPUs (AMD EPYC, Intel Xeon).", "r²SCAN+rVV10 single point on a slab in our DFT code, with a search for lower electronic states, 2 runs (120 to 152 atoms): 472 to 505 s each on 16 vCPUs (Intel Xeon).", "optB88-vdW single point on a slab in our DFT code, with a search for lower electronic states, 2 runs (120 to 152 atoms): 124 to 142 s each on 16 vCPUs (AMD EPYC, Intel Xeon).", "RPBE single point on a slab in our DFT code, with a search for lower electronic states, 2 runs (120 to 152 atoms): 119 to 158 s each on 16 vCPUs (Intel Xeon).", "searches for saddles and their ends with a learned potential, and not DFT (152 atoms): 36 s on one shared H100.", "rev-vdW-DF2 force constants of an adsorbate by finite differences in our DFT code, 6 runs (152 atoms): 943 to 2,348 s each on 16 vCPUs (AMD EPYC, Intel Xeon)."]}